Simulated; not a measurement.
{"conductor": "Al3Sc (L12)", "boundary": "Σ5 (310)[001] symmetric tilt boundary", "disorientation_deg": 36.9, "guest": "B as an interstitial", "series": ["The resistance that guests add to the Σ5 (310)[001] symmetric tilt boundary of Al3Sc (L12)", "The resistance that B adds to conductors' grain boundaries"], "method": "Landauer transmission at zero bias between two semi-infinite perfect crystals, from plane-wave PAW DFT in our DFT code, in r²SCAN, PBEsol and LAK (the meta-GGA of Lebeda, Aschebrock and Kümmel), all on one structure. The junction's potential comes from a slab of 157 atoms, with about 15 Å or more of each crystal, k-points that span 38 Å or more, a Gaussian smearing of 0.1 eV and no search for lower electronic states. Each crystal's potential comes from a bulk run of its own. The plane waves fade out smoothly around 330 eV in r²SCAN, 300 eV in PBEsol and 570 eV in LAK. The conductance per area, G, is averaged over the electrons' energies at 300 K, with the atoms at rest, and is summed over 646 inequivalent k-points in r²SCAN, which the program refined. With G₁ and G₂ the perfect crystals' ballistic conductances, the specific resistance is 1/G − (1/G₁ + 1/G₂)/2, a formula that takes the arriving electrons' directions to be randomised. 1 fΩ m² is 10⁻¹⁵ Ω m². Those sizes and methods are of the cell with 1.89 guests per nm². The clean boundary has the same cutoffs, in its own repeat.", "structure_found_by": "The clean boundary is flat, ordered and at 0 K. 14,203 trials on interatomic potentials, ranked by the learned potential PET-MAD, proposed its forms, at the crystal's own composition. r²SCAN relaxed the best in a periodic bicrystal, whose boundaries are about 15 Å apart, and this is the lowest that ended soundly, or the simplest that ties with it. It was then set between two perfect crystals at r²SCAN's lattice, which were held at the offset of that bicrystal's grains, and r²SCAN relaxed the 21 Å between them again, in a slab with about 7 Å or more of each. At 0.95 guests per nm², a learned potential proposed the guest's sites, r²SCAN relaxed 6 of them, and the lowest sound one was taken. Each denser cell starts from that site in a smaller repeat, with no new search, so it needn't be the lowest form at its coverage, and whether it would form wasn't calculated. Every cell was relaxed as a bicrystal with guests at one of its two boundaries, whose grains could part and slide, and then between perfect crystals as the clean one was. The guests are an ordered array, and not a random one. The dilute guest had no moment over 0.1 μB, so no cell has spin.", "tests": "On 15 ordered grain boundaries in 11 conductors, 25 Å of each crystal in the slab changed the resistance by at most 0.5%. Relaxing a region about 10 Å thicker around each of those boundaries changed its resistance by at most 2%. As a second code, SIESTA with TBtrans repeated 200 of our smaller ordered boundaries in PBEsol, on the same structures and by the same formula. Of those, 95 had a guest, and 183 were drawn at random. It gave no result on 2 more. Our DFT code's whole resistance differed from SIESTA's by a median 1.3%, and by at most 20%. In seven null tests, in which the guest was the host's own atom in a shaken supercell, the resistance came within 1.5% of the clean boundary's, and our margin for a real change is twice that. Without the refined run, what the guests add in the main method moved by a median 0.2% of the clean boundary's resistance, and by at most 3%, in 51 cells of 19 cases. A null test at copper's coherent twin was then 3.6% off, so without that run the margin is 7% at a boundary that reflects under a tenth.", "lab_check": "We found no usable measurement of what a known amount of an impurity adds to a boundary's resistance. On elemental metals' clean boundaries this method missed its lab check, as in earlier studies, since real polycrystals resisted up to several times as much.", "the_dilute_site": {"about": "In r²SCAN, PBEsol and RPBE, on r²SCAN's structures, scaled to each method's lattice, at a fixed length and at 0 K. A negative energy favours the boundary over the guest's lowest such site in the bulk. In 20 tests, twice the area moved such an energy by about 0.04 eV on average (3 to 6% of the mean size), and by 0.2 eV at most. The lab check above isn't of these energies.", "sort": "an added atom", "distance_from_the_boundary's_plane_A": 2.7, "segregation_energy_eV": {"r²SCAN": -1.05, "PBEsol": -1.01, "RPBE": -0.92}}, "by_coverage": [{"guests_per_nm2": 0.95, "guests'_spacing_along_their_rows_and_between_those_A": [8.2, 12.9], "doubts": ["Some of these results are doubtful; see the notes after them."], "results": {"r²SCAN": {"specific_resistance_fOhm_m2": 1.93, "conductance_per_fOhm_m2": 0.2735, "perfect_crystal's_ballistic_conductance_per_fOhm_m2": 0.579, "percent_of_channels_reflected": 52.8, "program's_estimate_of_the_k_sum's_error_in_the_conductance_percent": 0.7}, "PBEsol": {"specific_resistance_fOhm_m2": 1.88, "conductance_per_fOhm_m2": 0.2775, "perfect_crystal's_ballistic_conductance_per_fOhm_m2": 0.582, "percent_of_channels_reflected": 52.3, "program's_estimate_of_the_k_sum's_error_in_the_conductance_percent": 0.7}, "LAK": {"specific_resistance_fOhm_m2": 1.95, "conductance_per_fOhm_m2": 0.2713, "perfect_crystal's_ballistic_conductance_per_fOhm_m2": 0.577, "percent_of_channels_reflected": 53.0, "program's_estimate_of_the_k_sum's_error_in_the_conductance_percent": 0.7}}, "clean_boundary's_specific_resistance_fOhm_m2": {"r²SCAN": 1.79, "PBEsol": 1.76, "LAK": 1.81}, "added_resistance_fOhm_m2": {"r²SCAN": 0.14, "PBEsol": 0.13, "LAK": 0.14}, "added_as_percent_of_the_clean": {"r²SCAN": 8, "PBEsol": 7, "LAK": 8}, "agreement": "All 3 methods with a value have it raise the resistance, by 7% to 8%.", "in_r²SCAN": {"guest's_neighbours_within_1.25_times_its_shortest_bonds_A": {"Al": [2.1, 2.1, 2.17], "Sc": [2.27, 2.28, 2.37]}, "widening_over_the_clean_boundary_A": 0.02, "grains'_slide_from_the_start_A": 0.0, "largest_change_in_a_distance_under_3.5_A_from_the_start_A": 0.01, "guest's_Bader_charge_e": "left out, as the program doubted its basins"}, "notes_on_the_results": {"doubts": ["In r²SCAN and PBEsol and LAK this cell or the clean one lacks the second, refined self-consistent run, so their difference is less sure."]}}, {"guests_per_nm2": 1.89, "guests'_spacing_along_their_rows_and_between_those_A": [4.1, 12.9], "doubts": ["Some of these results are doubtful; see the notes after them."], "results": {"r²SCAN": {"specific_resistance_fOhm_m2": 2.04, "conductance_per_fOhm_m2": 0.2651, "perfect_crystal's_ballistic_conductance_per_fOhm_m2": 0.578, "percent_of_channels_reflected": 54.1, "program's_estimate_of_the_k_sum's_error_in_the_conductance_percent": 0.8}, "PBEsol": {"specific_resistance_fOhm_m2": 1.98, "conductance_per_fOhm_m2": 0.2701, "perfect_crystal's_ballistic_conductance_per_fOhm_m2": 0.581, "percent_of_channels_reflected": 53.5, "program's_estimate_of_the_k_sum's_error_in_the_conductance_percent": 0.7}, "LAK": {"specific_resistance_fOhm_m2": 2.08, "conductance_per_fOhm_m2": 0.2623, "perfect_crystal's_ballistic_conductance_per_fOhm_m2": 0.577, "percent_of_channels_reflected": 54.5, "program's_estimate_of_the_k_sum's_error_in_the_conductance_percent": 0.7}}, "clean_boundary's_specific_resistance_fOhm_m2": {"r²SCAN": 1.79, "PBEsol": 1.76, "LAK": 1.81}, "added_resistance_fOhm_m2": {"r²SCAN": 0.25, "PBEsol": 0.22, "LAK": 0.27}, "added_as_percent_of_the_clean": {"r²SCAN": 14, "PBEsol": 13, "LAK": 15}, "agreement": "All 3 methods with a value have it raise the resistance, by 13% to 15%.", "in_r²SCAN": {"guest's_neighbours_within_1.25_times_its_shortest_bonds_A": {"Al": [2.05, 2.05, 2.16], "Sc": [2.29, 2.29, 2.41]}, "widening_over_the_clean_boundary_A": 0.05, "grains'_slide_from_the_start_A": 0.01, "largest_change_in_a_distance_under_3.5_A_from_the_start_A": 0.17, "guest's_Bader_charge_e": "left out, as the program doubted its basins"}, "notes_on_the_results": {"doubts": ["In r²SCAN and PBEsol and LAK this cell or the clean one lacks the second, refined self-consistent run, so their difference is less sure."]}}], "the_boundary": {"about": "In r²SCAN, for the clean boundary in the periodic bicrystal. A bond joins unlike atoms within 3.61 Å. An atom is disturbed if its neighbours lie, as a root mean square, over a tenth of the shortest bond from their places in either grain.", "lattice_constants_A": [4.087, 4.087, 4.087], "energy_J_m2": 0.948, "excess_volume_A3_per_A2": 0.36, "repeat's_area_A2": 52.8, "the_boundary's_plane_is": "no mirror or glide plane", "disturbed_atoms_per_nm2": 36.0, "net_bonds_missing_per_nm2": 7.6, "shortest_distances_A": {"bicrystal": {"Al–Al": 2.54, "Al–Sc": 2.85, "Sc–Sc": 3.39}, "bulk": {"Al–Al": 2.89, "Al–Sc": 2.89, "Sc–Sc": 4.09}}}, "structure_at_1.89_guests_per_nm2": {"guest's_place_among_the_atoms_between_counted_from_0": 23, "repeat_in_the_plane_A": [[4.0866, 0.0, 0.0], [0.0, 12.923, 0.0]], "lower_crystal": {"fills_the_heights_below_A": 4.194, "vectors_A": [[4.0866, 0.0, 0.0], [0.0, 12.923, 0.0], [0.0, -3.8769, 1.2923]], "atoms_A": [["Sc", 3.065, 8.667, 7.101], ["Al", 5.108, 6.729, 7.747], ["Al", 5.108, 9.313, 9.04], ["Al", 3.065, 7.375, 9.686]]}, "atoms_between_A": [["Al", 3.065, 9.954, 4.514], ["Sc", 3.065, 3.51, 4.528], ["Al", 1.022, 8.015, 5.179], ["Al", 1.022, 1.57, 5.161], ["Al", 3.065, 6.086, 5.842], ["Sc", 3.065, 12.556, 5.791], ["Al", 1.022, 4.155, 6.479], ["Al", 1.022, 10.599, 6.43], ["Al", 3.065, 2.212, 7.098], ["Sc", 3.065, 8.652, 7.136], ["Al", 1.022, 0.278, 7.714], ["Al", 1.022, 6.73, 7.839], ["Al", 3.065, 11.265, 8.325], ["Sc", 3.065, 4.772, 8.434], ["Al", 1.022, 9.333, 9.007], ["Al", 1.022, 2.832, 9.063], ["Sc", 3.065, 0.875, 9.655], ["Al", 3.065, 7.333, 9.818], ["Al", 1.021, 11.935, 10.276], ["Al", 1.022, 5.372, 10.403], ["Sc", 3.065, 10.059, 10.862], ["Al", 3.065, 3.377, 11.005], ["Al", 1.021, 1.469, 11.647], ["B", 3.065, 8.001, 11.867], ["Al", 1.022, 8.102, 11.877], ["Al", 3.065, 12.519, 12.346], ["Sc", 3.065, 5.822, 12.561], ["Al", 1.021, 3.904, 12.691], ["Al", 1.021, 10.761, 12.816], ["Sc", 3.065, 2.233, 13.829], ["Al", 1.021, 0.21, 14.073], ["Sc", 3.065, 8.901, 14.103], ["Al", 1.022, 6.78, 14.335], ["Al", 1.021, 4.231, 15.22], ["Al", 1.021, 10.757, 15.464], ["Al", 3.065, 6.232, 15.842], ["Al", 3.065, 12.668, 15.855], ["Al", 1.021, 8.236, 16.5], ["Sc", 1.021, 1.672, 16.559], ["Al", 3.065, 3.612, 17.035], ["Al", 3.065, 10.023, 17.102], ["Sc", 1.021, 5.57, 17.811], ["Al", 1.021, 12.019, 17.862], ["Al", 3.065, 1.027, 18.463], ["Al", 3.065, 7.507, 18.46], ["Al", 1.022, 2.98, 19.094], ["Sc", 1.021, 9.427, 19.148], ["Al", 3.065, 4.912, 19.743], ["Al", 3.065, 11.379, 19.762], ["Sc", 1.021, 0.391, 20.404], ["Al", 1.022, 6.846, 20.41], ["Al", 3.065, 2.33, 21.046], ["Al", 3.065, 8.785, 21.068], ["Sc", 1.021, 4.262, 21.692], ["Al", 1.021, 10.735, 21.717], ["Al", 3.065, 12.669, 22.357], ["Al", 3.065, 6.2, 22.338], ["Al", 1.021, 1.684, 22.999], ["Sc", 1.021, 8.146, 23.001], ["Al", 3.065, 3.62, 23.642], ["Al", 3.065, 10.083, 23.653], ["Al", 1.021, 5.551, 24.287], ["Sc", 1.021, 12.022, 24.301], ["Al", 3.065, 7.49, 24.937], ["Al", 3.065, 1.036, 24.936]], "upper_crystal": {"fills_the_heights_above_A": 25.269, "vectors_A": [[-4.0866, 0.0, 0.0], [0.0, -12.923, 0.0], [0.0, 3.8769, 1.2923]], "atoms_A": [["Sc", 1.021, 9.431, 19.13], ["Al", -1.022, 11.37, 19.777], ["Al", -1.022, 8.785, 21.069], ["Al", 1.021, 10.724, 21.715]]}}, "run_times": ["r²SCAN relaxation between two leads, in our DFT code (108 atoms): 12 s on one H200.", "r²SCAN relaxation of a bicrystal and its third vector, in our DFT code, 4 runs (88 to 177 atoms): 22 to 213 s each on 32 vCPUs (AMD EPYC, AMD EPYC 9755).", "r²SCAN relaxation between two leads, in our DFT code, 2 runs (109 to 217 atoms): 156 to 360 s each on 32 vCPUs (AMD EPYC 9755).", "r²SCAN transmission in our DFT code (313 atoms): 292 s on one H100.", "PBEsol transmission in our DFT code (313 atoms): 244 s on one H100.", "LAK transmission in our DFT code, 2 runs (156 to 313 atoms): 126 to 520 s each on one H100.", "r²SCAN transmission in our DFT code, 2 runs (156 to 157 atoms): 1,113 to 1,489 s each on 32 vCPUs (AMD EPYC 9755, Intel Xeon).", "PBEsol transmission in our DFT code, 2 runs (156 to 157 atoms): 1,074 to 1,450 s each on 32 vCPUs (AMD EPYC 9755, Intel Xeon).", "LAK transmission in our DFT code (157 atoms): 1,854 s on 32 vCPUs (AMD EPYC)."]}